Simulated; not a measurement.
{"formula": "IrS2", "space_group": "Pnma", "property": "point defect", "of": {"defect": "P on S's site", "site": ["S", "4c", 0.2633, 0.25, 0.6792]}, "method": {"name": "HSE06 supercell at one k-point, with the atoms held where r²SCAN left them after a search in PBEsol, and corrected for its size", "program": "VASP 6.6.1, with our DFT code for the band gap and the permittivities, and pydefect 0.10.1 for the correction", "known_error": "Only two deep acceptors' levels were checked, which were 0.06 and 0.13 eV deeper than measured."}, "notes": ["This method can miss carriers that trap themselves on low-spin Co in its oxides, so it may miss one on Ir here, and a shallow level may in truth be deep.", "Only the nearest neighbours are listed, so longer bonds may be left out.", "A shallow level's depth isn't the hybrid's own, since the model takes its mass and permittivity from the study in r²SCAN."], "caution": "Some of these results are doubtful; see the notes after them.", "values": {"host_band_gap_eV": 1.13, "stable_charges": [0, -1], "transition_levels": [{"charges": "0/-1", "above_valence_band_eV": 0.05, "below_conduction_band_eV": 1.08, "kind": "shallow acceptor"}]}, "structure": {"cell": {"a": 19.949, "b": 3.58, "c": 5.655}, "sites": [["Ir", "4c", 0.0773, 0.25, 0.0733], ["Ir", "4c", 0.3038, 0.25, 0.0588], ["S", "4c", 0.1237, 0.25, 0.4531], ["S", "4c", 0.2633, 0.25, 0.6792], ["S", "4c", 0.3591, 0.25, 0.4366], ["S", "4c", 0.4914, 0.25, 0.723]], "relaxed_in": "r²SCAN", "starting_structure": "a measured one from the Crystallography Open Database"}, "ground_state": {"method": "r²SCAN", "program": "our DFT code", "energy_above_hull_meV_per_atom": 0, "magnetic_order": "none"}, "notes_on_the_results": {"notes": ["Charges from +1 to −1 were calculated, in a supercell of 96 atoms whose images lie 9.1 Å apart. There, at one mean-value k-point, away from Γ, VASP relaxed ten defect structures with PBEsol, and then, with r²SCAN, the best at each charge that the defect held. A relaxation stops, often at its first step in the second functional, once it is predicted to gain under 4 meV more in the first or 8 meV in the second, and that gain is counted. One that runs out of steps may have up to 50 meV left. The size correction (after Kumagai and Oba) uses a static permittivity of 14.5 to 18.8 by axis. Of three sites it is on the one that is lowest at a charge of −1, by 0.16 and 1.55 eV in PBEsol. Its other charges were started only there, and on another site its levels may differ. Of the four sites that S has, only three were calculated.", "VASP then ran HSE06 on two of the defect's structures and on the perfect cell, with the atoms held. Those are the states that were stable in r²SCAN or might become so, and the hybrid hasn't tested any other charge. The valence-band top is the perfect cell's highest level, moved by r²SCAN's step from its k-point to the true top, and the gap of 1.1 eV is HSE06's by our DFT code. These values leave out spin–orbit coupling, which hardly changes the ground state's gap.", "As the Fermi level rises through the gap, the defect's charge goes from 0 to −1. (0/−1) is shallow: no deeper state of its hole was found, and a hydrogen-like model with a calculated band mass of 1 free-electron masses binds it by roughly 0.053 eV. No positive state was found to be stable in the gap.", "Counting from the valence-band top, the study from r²SCAN's energies, in the same gap, has (0/−1) shallow, about 0.053 eV from the valence-band top by a hydrogen-like model.", "At a charge of −1, it has 1 S at 2.22 Å and 3 Ir at 2.30 to 2.34 Å, where S had 3 Ir at 2.29 to 2.34 Å and 1 S at 2.35 Å.", "In HSE06 some of the charge is in a band at a charge of 0, so that state is left out.", "These further numbers aren't settled. A state at a charge of 0 isn't counted, since some of the charge is in a band. If it is counted, then by HSE06's own states, at 0 and −1, (0/−1) lies 0.06 eV above the valence-band top. The energy of so spread a hole depends on the cell. At its one k-point, the perfect crystal's highest filled level lies 0.18 eV below the valence-band top, and the hole gains up to 0.08 eV by exchange with itself.", "The remaining notes are on the crystal's structure and ground state.", "Only estimates put some other structures of this formula higher, so one may still be lower. They rest partly on stored DFT results in our DFT code's r²SCAN, and partly on a structure that a learned potential relaxed, and DFT didn't.", "At its size, the gap in r²SCAN is typically 20 to 40% too narrow, by our tests, and can be under half the real one."]}, "run_times": {"this_property": ["Our DFT code, r²SCAN single point (24 atoms, 24 k-points): 14 s on 4 vCPUs (AMD EPYC).", "Our DFT code, HSE06 single point with band energies (24 atoms, 42 k-points, bands at 4 k-points): 3.2 min on 32 vCPUs (AMD EPYC).", "Our DFT code, r²SCAN single point with band energies (24 atoms, 80 k-points, bands at 4 k-points): 9 s on 16 vCPUs (AMD EPYC).", "Our DFT code, r²SCAN DFPT Γ-point phonons, permittivity and Born charges with their ground state (24 atoms, 96 k-points, further k-points of its own for the field's response): 4.4 min on 16 vCPUs (AMD EPYC).", "pydefect, finite-size charge corrections, 10 runs: 2 to 3 s each on 4 vCPUs, summing to 21 s.", "Its runs, timed or not, include those on the perfect crystal, and the semilocal search for the defect's structures."]}}